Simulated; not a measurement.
{"series": "Capture at the levels of Zn_Al–Zr_Al in wurtzite AlN", "what_changes": "the charge", "about": "These values are gathered from the members' own records, and the series may have further members that aren't given here. A pair of members is compared in the methods that have both. The methods disagree on it if two put it in opposite orders, each by more than any stated margin, and it's otherwise too close to tell if one is within that margin. Signs are counted likewise. A percentage is null where the mean size is within the margin. Agreement between methods doesn't show that they're right.", "quantities": [{"quantity": "the level above the valence band, in eV", "methods_and_checks": ["DFT, in supercells of 120 to 224 sites, with the screened hybrid HSE06, r²SCAN with 1/ε∞ of exact exchange (DD-r²SCAN), the middle-range hybrid HISS and plain r²SCAN. Each has its own band edges and its own curves, along the line between the two charges' minima. A small v is a vacancy. HSE06's levels passed their lab check, missing 55 measured ones, mostly in Si, Ge and GaN, by 0.13 eV on average (10% of the gap), while HISS's and r²SCAN's failed it. HSE06's differences within a host missed by 0.14 eV, nearly their own mean size, its only three in oxides were about 0.4 eV too shallow, and no gate oxide or silicon nitride was checked."], "members": [{"member": "(+1/0)", "HSE06": 0.42, "DD-r²SCAN": 0.9, "HISS": 0.8, "r²SCAN": 0.08}, {"member": "(0/-1)", "HSE06": 5.03, "DD-r²SCAN": 5.54, "HISS": 5.5, "r²SCAN": 4.5}], "agreement": {"margin": 0.03, "all methods": {"on_each_member's_sign": {"agree": 2, "disagree": 0}, "on_each_pair's_order": {"agree": 1, "disagree": 0}}, "DD-r²SCAN against HSE06": {"on_each_member's_sign": {"agree": 2, "disagree": 0}, "on_each_pair's_order": {"agree": 1, "disagree": 0}, "mean_difference": 0.495, "mean_absolute_difference_as_percent_of_the_mean_size": 18.2, "mean_absolute_difference_in_changes_between_members_as_percent_of_their_mean_size": 0.7}, "HISS against HSE06": {"on_each_member's_sign": {"agree": 2, "disagree": 0}, "on_each_pair's_order": {"agree": 1, "disagree": 0}, "mean_difference": 0.425, "mean_absolute_difference_as_percent_of_the_mean_size": 15.6, "mean_absolute_difference_in_changes_between_members_as_percent_of_their_mean_size": 2.0}, "r²SCAN against HSE06": {"on_each_member's_sign": {"agree": 2, "disagree": 0}, "on_each_pair's_order": {"agree": 1, "disagree": 0}, "mean_difference": -0.435, "mean_absolute_difference_as_percent_of_the_mean_size": 16.0, "mean_absolute_difference_in_changes_between_members_as_percent_of_their_mean_size": 4.1}}}, {"quantity": "the mean of the two charges' relaxation energies, in eV", "methods_and_checks": ["DFT, in supercells of 120 to 224 sites, with the screened hybrid HSE06, r²SCAN with 1/ε∞ of exact exchange (DD-r²SCAN), the middle-range hybrid HISS and plain r²SCAN. Each has its own band edges and its own curves, along the line between the two charges' minima. A small v is a vacancy. These missed their lab check: 20 in HSE06, mostly in GaN, were too large by 0.17 eV on average (53% of their mean), as an offset and not a factor, though changes within a host were good to 28%."], "members": [{"member": "(+1/0)", "note": "r²SCAN's rests on an extended curve.", "HSE06": 0.64, "DD-r²SCAN": 0.77, "HISS": 0.87, "r²SCAN": 0.45}, {"member": "(0/-1)", "HSE06": 0.76, "DD-r²SCAN": 0.81, "HISS": 0.83, "r²SCAN": 0.73}], "agreement": {"margin": 0.03, "all methods": {"on_each_member's_sign": {"agree": 2, "disagree": 0}, "on_each_pair's_order": {"agree": 0, "disagree": 1}}, "DD-r²SCAN against HSE06": {"on_each_member's_sign": {"agree": 2, "disagree": 0}, "on_each_pair's_order": {"agree": 1, "disagree": 0}, "mean_difference": 0.09, "mean_absolute_difference_as_percent_of_the_mean_size": 12.9, "mean_absolute_difference_in_changes_between_members_as_percent_of_their_mean_size": 66.7}, "HISS against HSE06": {"on_each_member's_sign": {"agree": 2, "disagree": 0}, "on_each_pair's_order": {"agree": 0, "disagree": 1}, "mean_difference": 0.15, "mean_absolute_difference_as_percent_of_the_mean_size": 21.4, "mean_absolute_difference_in_changes_between_members_as_percent_of_their_mean_size": 133.3}, "r²SCAN against HSE06": {"on_each_member's_sign": {"agree": 2, "disagree": 0}, "on_each_pair's_order": {"agree": 1, "disagree": 0}, "mean_difference": -0.11, "mean_absolute_difference_as_percent_of_the_mean_size": 15.7, "mean_absolute_difference_in_changes_between_members_as_percent_of_their_mean_size": 133.3}}}]}